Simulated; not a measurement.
{"formula": "ScSe2", "space_group": "C2/m", "property": "point defect", "of": {"defect": "Cl on Se's site", "site": ["Se", "4i", 0.1872, 0, 0.7228]}, "method": {"name": "HSE06 supercell at one k-point, with the atoms held where r²SCAN left them after a search in PBEsol, and corrected for its size", "program": "VASP 6.6.1, with our DFT code for the band gap and the permittivities, and pydefect 0.10.1 for the correction"}, "notes": ["Charges from +1 to −1 were calculated, in a supercell of 48 atoms whose images lie 9.5 Å apart. There, at one mean-value k-point, away from Γ, VASP relaxed eleven defect structures with PBEsol, and then, with r²SCAN, the best at each charge that the defect held. A relaxation stops, often at its first step in the second functional, once it is predicted to gain under 4 meV more in the first or 8 meV in the second, and that gain is counted. One that runs out of steps may have up to 50 meV left. The size correction (after Kumagai and Oba) uses a static permittivity of 12 to 24 by axis. Of two sites it is on the one that is lowest at a charge of +1, by 0.23 eV in PBEsol. Its other charges were started only there, and on another site its levels may differ.", "Only the nearest neighbours are listed, so longer bonds may be left out.", "A shallow level's depth isn't the hybrid's own, since the model takes its mass and permittivity from the study in r²SCAN."], "caution": "Some of these results are doubtful; see the notes after them.", "values": {"host_band_gap_eV": 0.9, "stable_charges": [1, 0], "transition_levels": [{"charges": "+1/0", "above_valence_band_eV": 0.88, "below_conduction_band_eV": 0.02, "kind": "shallow donor"}]}, "structure": {"cell": {"a": 14.258, "b": 3.891, "c": 5.368, "beta": 99.61}, "sites": [["Sc", "4i", 0.1761, 0, 0.2168], ["Se", "4i", 0.1872, 0, 0.7228], ["Se", "4i", 0.459, 0, 0.7884]], "relaxed_in": "r²SCAN", "starting_structure": "a calculated one from the Alexandria database"}, "ground_state": {"method": "r²SCAN", "program": "our DFT code", "energy_above_hull_meV_per_atom": 58, "magnetic_order": "none"}, "notes_on_the_results": {"notes": ["VASP then ran HSE06 on three of the defect's structures and on the perfect cell, with the atoms held. Those are the states that were stable in r²SCAN or might become so, and the hybrid hasn't tested any other charge. The valence-band top is the perfect cell's highest level, moved by r²SCAN's step from its k-point to the true top, and the gap of 0.9 eV is HSE06's by our DFT code.", "As the Fermi level rises through the gap, the defect's charge goes from +1 to 0. (+1/0) is shallow: no deeper state of its electron was found, and a hydrogen-like model with a calculated band mass of 0.5 free-electron masses binds it by roughly 0.023 eV. No negative state was found to be stable in the gap (though the crossing (+1/−1) lies only 0.06 eV inside the conduction band).", "Counting from the valence-band top, the study from r²SCAN's energies, in the same gap, has (+1/0) shallow, about 0.023 eV from the conduction-band bottom by a hydrogen-like model.", "At a charge of +1, it has 4 Sc at 2.70 to 2.87 Å, where Se had 4 Sc at 2.68 to 2.73 Å.", "In HSE06 some of the charge is in a band at a charge of 0, so that state is left out.", "These further numbers aren't settled. A state at a charge of 0 isn't counted, since some of the charge is in a band. If it is counted, then by HSE06's own states, at +1, 0 and −1, (+1/0) lies 0.13 eV inside the conduction band. The energy of so spread an electron depends on the cell. At its one k-point, the perfect crystal's lowest empty level lies 0.39 eV above the conduction-band bottom, and the electron gains up to 0.11 eV by exchange with itself.", "The remaining notes are on the crystal's structure and ground state.", "In r²SCAN, a gap as narrow as this crystal's is often half the real one, or less."], "on_the_method": {"known_error": "Twenty donors' levels were 0.13 eV from measured ones on average, but the eight deeper than 0.1 eV were 0.3 off and the worst 1.2."}}, "run_times": {"this_property": ["Our DFT code, r²SCAN single point (6 atoms, 72 k-points): 6 s on 4 vCPUs (AMD EPYC).", "Our DFT code, HSE06 single point with band energies (6 atoms, 135 k-points, bands at 6 k-points): 2.0 min on 16 vCPUs (AMD EPYC).", "Our DFT code, r²SCAN single point with band energies (6 atoms, 144 k-points, bands at 4 k-points): 7 s on 4 vCPUs (AMD EPYC).", "Our DFT code, r²SCAN DFPT Γ-point phonons, permittivity and Born charges with their ground state (6 atoms, 162 k-points, further k-points of its own for the field's response): 33 s on 16 vCPUs (AMD EPYC).", "pydefect, finite-size charge corrections, 13 runs: 2 to 3 s each on 4 vCPUs (AMD EPYC), summing to 28 s.", "Its runs, timed or not, include those on the perfect crystal, and the semilocal search for the defect's structures."]}}